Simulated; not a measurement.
{"formula": "Mg4SnSe6", "space_group": "Cc", "property": "point defect", "of": {"defect": "Sn on Mg's site", "site": ["Mg", "4a", 0.1253, 0.1031, 0.7897]}, "method": {"name": "HSE06 supercell at one k-point, with the atoms held where r²SCAN+rVV10 left them after a search in PBEsol, and corrected for its size", "program": "VASP 6.6.1, with our DFT code for the band gap and the permittivities, and pydefect 0.10.1 for the correction"}, "notes": ["Charges from +2 to 0 were calculated, in a supercell of 66 atoms whose images lie 12.8 Å apart. There, at one mean-value k-point, away from Γ, VASP relaxed 13 defect structures with PBEsol, and then, with r²SCAN+rVV10, the best at each charge that the defect held. A relaxation stops, often at its first step in the second functional, once it is predicted to gain under 4 meV more in the first or 8 meV in the second, and that gain is counted. One that runs out of steps may have up to 50 meV left. The size correction (after Kumagai and Oba) uses a static permittivity of 9.3 to 11.1 by axis. Of three sites it is on the one that is lowest at a charge of +2, by 0.01 and 0.08 eV in PBEsol. Its other charges were started only there, and on another site its levels may differ. Of the four sites that Mg has, only three were calculated.", "Only the nearest neighbours are listed, so longer bonds may be left out.", "The remaining notes are on the crystal's structure and ground state.", "The gap in r²SCAN+rVV10 is typically 20 to 30% too narrow, by our tests."], "caution": "Some of these results are doubtful; see the notes after them.", "values": {"host_band_gap_eV": 2.68, "stable_charges": [2, 1, 0], "further_charges_may_be_stable": true, "transition_levels": [{"charges": "+2/+1", "above_valence_band_eV": 0.81, "below_conduction_band_eV": 1.87}, {"charges": "+1/0", "above_valence_band_eV": 1.02, "below_conduction_band_eV": 1.67}]}, "structure": {"cell": {"a": 12.886, "b": 7.339, "c": 13.01, "beta": 108.16}, "sites": [["Mg", "4a", 0, 0.1007, 0], ["Mg", "4a", 0.1253, 0.1031, 0.7897], ["Mg", "4a", 0.152, 0.3814, 0.4848], ["Mg", "4a", 0.3499, 0.1494, 0.1223], ["Sn", "4a", 0.4153, 0.2772, 0.7435], ["Se", "4a", 0.0331, 0.2228, 0.5891], ["Se", "4a", 0.1172, 0.2661, 0.2883], ["Se", "4a", 0.1707, 0.266, 0.9825], ["Se", "4a", 0.3288, 0.0164, 0.8035], ["Se", "4a", 0.345, 0.2156, 0.5418], ["Se", "4a", 0.3928, 0.4018, 0.2919]], "relaxed_in": "r²SCAN+rVV10", "starting_structure": "a calculated one from the Alexandria database"}, "ground_state": {"method": "r²SCAN+rVV10", "program": "our DFT code", "energy_above_hull_meV_per_atom": 100, "magnetic_order": "none"}, "notes_on_the_results": {"notes": ["VASP then ran HSE06 on three of the defect's structures and on the perfect cell, with the atoms held. Those are the states that were stable in r²SCAN or might become so, and the hybrid hasn't tested any other charge. The valence-band top is the perfect cell's highest level, moved by r²SCAN's step from its k-point to the true top, and the gap of 2.7 eV is HSE06's by our DFT code. These values leave out spin–orbit coupling, which narrows the ground state's gap by 0.07 eV.", "As the Fermi level rises through the gap, the defect's charge goes from +2 to +1, then 0. (+2/+1) lies 0.81 eV above the valence-band top and 1.87 eV below the conduction-band bottom. (+1/0) lies 1.02 eV above the valence-band top and 1.67 eV below the conduction-band bottom. No negative state was found to be stable in the gap.", "Counting from the valence-band top, the study from r²SCAN+rVV10's energies, in the same gap, has (+2/+1) at 0.77 eV; (+1/0) at 1.05 eV.", "At a charge of +2, it has 5 Se at 2.64 to 2.87 Å, where Mg had 5 Se at 2.65 to 3.00 Å. At a charge of +1, with one unpaired electron and 70% of the atoms' spin on one Sn and two Se, it has 5 Se at 2.74 to 3.06 Å, where Mg had 5 Se at 2.65 to 3.00 Å. At a charge of 0, it has 5 Se at 2.84 to 3.20 Å, where Mg had 5 Se at 2.65 to 3.00 Å, and lies 0.3 Å off the site.", "No run was made at a negative charge, since the search stops where PBEsol shows no level of the defect's own for more electrons, so such a state isn't ruled out.", "The charge +1 is stable by only 0.10 eV, which is within this method's error, so it may not be stable at all. HSE06 often makes so wide a gap too narrow, by a few tenths of an eV or, in the widest, by over 2 eV, so levels may lie further from one edge or both than is given, and one just inside the true gap may be missed."], "on_the_method": {"known_error": "This sort of defect wasn't checked systematically, but donors' levels deeper than 0.1 eV were 0.3 eV from measured ones on average, and anion vacancies' 0.5 eV."}}, "run_times": {"this_property": ["Our DFT code, r²SCAN single point (22 atoms, 18 k-points): 14 s on 4 vCPUs (AMD EPYC).", "Our DFT code, r²SCAN single point (22 atoms, 64 k-points): 22 s on 16 vCPUs (Intel Xeon).", "Our DFT code, r²SCAN single point with band energies, 4 runs (22 atoms): from 17 s (32 k-points, bands at 4 k-points) to 44 s (18 k-points, bands at 61 k-points) on 16 vCPUs (Intel Xeon), summing to 1.9 min.", "Our DFT code, HSE06 single point with band energies (22 atoms, 18 k-points, bands at 1 k-point): 2.5 min on 32 vCPUs (Intel Xeon).", "Our DFT code, r²SCAN DFPT Γ-point phonons, permittivity and Born charges with their ground state (22 atoms, 30 k-points, further k-points of its own for the field's response): 5.4 min on 16 vCPUs (Intel Xeon).", "pydefect, finite-size charge corrections, 12 runs: 2 to 3 s each on 4 vCPUs (Intel Xeon), summing to 26 s.", "Its runs, timed or not, include those on the perfect crystal, and the semilocal search for the defect's structures."]}}